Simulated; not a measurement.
{"formula": "Ca2Ag3Au4", "space_group": "Fmmm", "property": "Mössbauer parameters", "of": {"nucleus": "197Au"}, "method": {"name": "r²SCAN", "program": "dft", "known_error": "Those of linear gold(I) were 11 to 38% too small, and those of square-planar gold(III) up to 1.9 mm/s off, most of all where the measured one is near zero."}, "notes": ["Spin–orbit coupling is left out, which can move the gradients at and beside Au. In our tests it moved some heavy elements' by next to nothing, and Bi's in Bi₂Se₃ by over half.", "The line was fitted to shifts from −1.47 to +2.45 mm/s, so one outside that range may be further off."], "structure": {"cell": {"a": 5.478, "b": 9.441, "c": 14.139}, "sites": [["Ca", "8i", 0, 0, 0.3555], ["Ag", "4a", 0, 0, 0], ["Ag", "8e", 0.25, 0.25, 0], ["Au", "16m", 0, 0.1629, 0.171]], "relaxed_in": "r²SCAN", "starting_structure": "a calculated one from the Alexandria database"}, "values": {"sites": {"Au": {"isomer_shift_mm_per_s": null, "quadrupole_splitting_mm_per_s": -2.03, "Vzz_1e21_V_per_m2": -19.2, "asymmetry": 0.08, "Vzz_axis": "along its bonds to Ag and Au"}}}, "ground_state": {"method": "r²SCAN", "program": "dft", "energy_above_hull_meV_per_atom": 55, "magnetic_order": "none"}, "notes_on_the_results": {"notes": ["The parameters are for atoms at rest. Velocities are for the γ ray of 77.3 keV. The splitting has the sign of eQVzz, for the ground level's tabulated quadrupole moment Q of +547 mb (Stone, IAEA, INDC(NDS)-0833, 2021).", "At Au the isomer shift comes out as +3.28 mm/s.", "By Löwdin's projections in the DFT code, Au's d orbitals hold 9.75 electrons, and dxy + dx²−y² − (dxz + dyz)/2 − dz² is +0.02, with z along the axis of Vzz. These counts move charge from anions to cations, so they compare only between sites with like neighbours, and to about 0.03 electron. A positive imbalance makes Vzz more positive, but uneven p orbitals, which aren't counted, often outweigh it.", "The isomer shift is against a source in Pt, from the density at the nucleus by a straight line that is fitted to the measured shifts of 12 sites. It misses those by nearly a fifth of their range, so the shift isn't given as a value."]}, "run_times": {"this_property": ["r²SCAN single point with electric field gradients (9 atoms, 2,304 k-points): 44 s on 16 vCPUs (Intel Xeon).", "r²SCAN single point with electric field gradients on a coarser k-mesh as a check (9 atoms, 1,080 k-points): 2.2 min on 4 vCPUs (Intel Xeon).", "r²SCAN single point (9 atoms, 480 k-points): 30 s on 4 vCPUs (AMD EPYC).", "Together these used 22 vCPU-minutes."]}}